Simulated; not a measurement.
{"title": "The residual resistivity of Al3Sc (L12) with N between the sites, 5.8 for each 100 of all its sites", "composition, at.%": {"Sc": 23.6, "Al": 70.9, "N": 5.5}, "the perfect crystal": "Al3Sc (L12), Pm-3m (221)", "series": ["The residual resistivity of Al3Sc (L12) with N between the sites", "The residual resistivity of Al3Sc (L12) with defects, about 6 for each 100 of all the crystal's sites", "The residual resistivity of conductors with N between the sites, about 6 for each 100 of all the crystal's sites"], "method": "The Kubo–Greenwood formula, summed by our own script on the levels and velocities of plane-wave PAW DFT in VASP 6.6.1, in r²SCAN, PBEsol and LDA, all on structures that PBEsol relaxed at 520 eV on 2×2×2 k-points. Each method has one self-consistent run on each cell, on 8 other inequivalent k-points, at 400 eV, with a Gaussian smearing of 0.1 eV and the PBE PAW datasets N, Al and Sc_sv. The runs have no spin, and no moments were tried. A periodic cell conducts perfectly by itself, so each one's conductivity, as a mean over directions, was summed with an added scattering rate η of 0.1 to 0.5 eV (a Lorentzian's half width), and fitted to 1/(ρ + aη) + cη. The result is the cells' mean ρ, and the extrapolation is our own. The atoms are at rest, so it leaves out phonons, as well as grain boundaries, surfaces, spin–orbit coupling and localisation beyond the cell.", "structures found by": "Three supercells of different shapes each had 52 Sc and 156 Al sites. In each, 12 N atoms were put at random, but at least 2.45 Å apart, on images of one place. That place is the lowest that the learned potential PET-MAD found for a lone one, by relaxing it from 5 holes and points between neighbours. Each cell was shaken and relaxed on PET-MAD, and PBEsol then relaxed its atoms and its cell. The disorder is frozen in, and wasn't annealed. We didn't calculate whether the crystal would hold so much, or would hold it in this form, so a real film may instead have other defects, clusters or a second phase.", "our tests": "We compared about 680 of our results with about 3 defects for each 100 sites, in PBEsol, with the dilute limit by another method and program, which they needn't match exactly. In hosts with ample carriers, about 530 defects with no spin gave a median of 0.99 times that limit, with four fifths between 0.78 and 1.22 times, and all between 0.3 and 2.5. Another 70 weak scatterers, whose limit is under 5 µΩ·cm, gave 0.8 to 2.3 times, and 34 that were run with spin 0.2 to 1.9. In semimetals and other hosts with few carriers, 46 gave 0.1 to 3.3 times. That leaves out the cases that we call unresolved and ten whose guests lay in another place, and no larger amount was compared. The functionals share these errors, so their spread is no bound on them.", "lab check": "This method narrowly passed its lab check on crystals. r²SCAN (or PBEsol, for three with moments) was off by a factor of 1.32 on average, where our limit for passing is 1.35, against the measured residual resistivities of 21 crystals with 2 to 26% of vacancies or solutes. It gave 0.6 to 1.3 times the measured value, but 3.5 times for one nitride whose perfect crystal is unstable. It put in the right order all ten pairs that differ only in amount, and whose measured values differ by over 20%. None had interstitials or exchanged atoms, and none was of NiAl, TiN, Ru, Mo, Rh or Ir.", "results": {"r²SCAN": {"the residual resistivity, in µΩ·cm": 75.1, "the same from each cell alone, µΩ·cm": [78.7, 73.8, 72.8], "the same from η of 0.2 to 0.6 eV, µΩ·cm": 78.1, "the same for the perfect crystal, which should give zero, µΩ·cm": 0.2, "states at the Fermi level, per eV and atom": 0.33, "the perfect crystal's states there": 0.29}, "PBEsol": {"the residual resistivity, in µΩ·cm": 73.4, "the same from each cell alone, µΩ·cm": [75.8, 72.5, 71.9], "the same from η of 0.2 to 0.6 eV, µΩ·cm": 76.4, "the same for the perfect crystal, which should give zero, µΩ·cm": 0.3, "states at the Fermi level, per eV and atom": 0.35, "the perfect crystal's states there": 0.31}, "LDA": {"the residual resistivity, in µΩ·cm": 73.5, "the same from each cell alone, µΩ·cm": [75.3, 72.8, 72.4], "the same from η of 0.2 to 0.6 eV, µΩ·cm": 76.5, "the same for the perfect crystal, which should give zero, µΩ·cm": 0.3, "states at the Fermi level, per eV and atom": 0.36, "the perfect crystal's states there": 0.31}}, "the methods' range, as % of their mean": 2, "the resistivity over the number of defects for each 100 of all the sites, µΩ·cm": {"r²SCAN": 13, "PBEsol": 13, "LDA": 13}, "each element's rough share of the states at the Fermi level within the atoms' spheres, in r²SCAN, %": {"Sc": 64, "Al": 32, "N": 4}, "the relaxed cells, in PBEsol": {"density, g/cm³": 3.12, "the perfect crystal's density, g/cm³": 3.08, "swelling over the perfect crystal with as many sites, % by volume (unsure by 0.5 points or more)": 1.5, "a guest's mean number of host atoms within 1.25 times its distance from the second nearest": {"Al": 4.0, "Sc": 2.0}, "the largest principal strain of any cell against the perfect crystal, at equal volumes, % (unsure by up to 2 points)": 0.4, "rms move of the atoms from their sites, Å": 0.06, "shortest and typical distance from an atom of the first element to the nearest of the second, Å": {"N–N": [2.87, 3.59], "N–Sc": [2.11, 2.16], "N–Al": [1.97, 2.01], "Sc–Sc": [3.8, 4.0], "Sc–Al": [2.76, 2.85], "Al–Al": [2.8, 2.86]}}, "the first cell": {"vectors, Å": [[0.0, 8.177, -12.298], [0.008, 12.28, 8.208], [16.385, 0.008, 0.005]], "atoms, Å": [["N", 8.17, 12.32, 6.11], ["N", 14.41, 8.2, -4.07], ["N", 8.19, 10.22, 4.12], ["N", 12.29, 4.13, -2.04], ["N", 14.35, 20.41, -4.09], ["N", 0.02, 12.27, 6.18], ["N", 10.18, 8.18, -4.07], ["N", 14.33, 4.17, 0.0], ["N", 0.02, 6.13, -4.07], ["N", 8.21, 12.25, -2.02], ["N", 8.19, 16.33, -6.17], ["N", 16.39, 10.27, 4.11], ["Al", 0.01, 10.24, -10.2], ["Al", 2.11, 8.18, -10.19], ["Al", 2.12, 2.06, 0.02], ["Al", 0.06, 6.12, -2.06], ["Al", 2.12, 4.08, -2.04], ["Al", 2.05, 6.13, -4.11], ["Al", 0.03, 6.12, 2.04], ["Al", 2.09, 4.08, 2.06], ["Al", 2.1, 6.14, 0.01], ["Al", 0.03, 10.28, -6.16], ["Al", 2.09, 8.2, -6.17], ["Al", 2.05, 10.24, -8.18], ["Al", 0.04, 10.27, -1.99], ["Al", 2.1, 8.2, -2.01], ["Al", 2.12, 10.3, -4.09], ["Al", 16.39, 10.22, 2.08], ["Al", 2.06, 8.17, 2.05], ["Al", 2.07, 10.23, 0.02], ["Al", 0.02, 10.26, 6.12], ["Al", 2.08, 16.36, -6.14], ["Al", 2.05, 10.22, 4.1], ["Al", 16.39, 14.3, -6.12], ["Al", 2.06, 12.29, -6.14], ["Al", 2.08, 14.29, -8.19], ["Al", 16.39, 14.34, -2.04], ["Al", 2.07, 12.3, -2.04], ["Al", 2.05, 14.33, -4.09], ["Al", 0.01, 14.35, 1.98], ["Al", 2.09, 12.28, 2.02], ["Al", 2.06, 14.33, -0.01], ["Al", 0.02, 2.0, -2.01], ["Al", 2.07, 12.28, 6.16], ["Al", 2.11, 14.33, 4.1], ["Al", 0.03, 18.39, -2.0], ["Al", 2.06, 16.37, -2.05], ["Al", 2.1, 18.39, -4.08], ["Al", 0.02, 6.13, -6.13], ["Al", 2.07, 16.37, 2.04], ["Al", 2.07, 6.14, -8.19], ["Al", 4.12, 10.22, -10.24], ["Al", 6.13, 8.18, -10.21], ["Al", 6.14, 2.05, 0.01], ["Al", 4.1, 6.14, -2.03], ["Al", 6.13, 4.1, -2.06], ["Al", 6.09, 6.13, -4.1], ["Al", 4.11, 6.14, 2.06], ["Al", 6.15, 4.09, 2.05], ["Al", 6.14, 6.14, -0.01], ["Al", 4.09, 10.24, -6.14], ["Al", 6.1, 8.18, -6.16], ["Al", 6.14, 10.23, -8.2], ["Al", 4.11, 10.22, -2.04], ["Al", 6.09, 8.19, -2.03], ["Al", 6.1, 10.24, -4.1], ["Al", 4.1, 10.24, 2.04], ["Al", 6.12, 8.16, 2.02], ["Al", 6.11, 10.22, 0.01], ["Al", 4.11, 10.22, 6.18], ["Al", 6.18, 16.39, -6.14], ["Al", 6.15, 10.23, 4.12], ["Al", 4.1, 14.31, -6.15], ["Al", 6.11, 12.28, -6.17], ["Al", 6.11, 14.28, -8.22], ["Al", 4.11, 14.34, -2.04], ["Al", 6.17, 12.28, -2.04], ["Al", 6.14, 14.32, -4.09], ["Al", 4.1, 14.32, 2.06], ["Al", 6.1, 12.29, 2.05], ["Al", 6.13, 14.33, 0.03], ["Al", 4.13, 2.07, -2.06], ["Al", 6.16, 12.25, 6.16], ["Al", 6.11, 14.37, 4.09], ["Al", 4.11, 18.41, -2.04], ["Al", 6.12, 16.36, -2.01], ["Al", 6.15, 18.4, -4.1], ["Al", 4.09, 6.14, -6.17], ["Al", 6.14, 4.1, -6.15], ["Al", 6.13, 6.13, -8.19], ["Al", 8.17, 10.23, -10.2], ["Al", 10.21, 8.18, -10.18], ["Al", 10.19, 2.04, 0.04], ["Al", 8.15, 6.14, -2.03], ["Al", 10.25, 4.1, -2.05], ["Al", 10.19, 6.15, -4.13], ["Al", 8.18, 6.08, 1.99], ["Al", 10.18, 4.09, 2.1], ["Al", 10.19, 6.15, 0.0], ["Al", 8.17, 10.24, -6.18], ["Al", 10.2, 8.19, -6.15], ["Al", 10.23, 10.24, -8.17], ["Al", 8.16, 10.24, -2.02], ["Al", 10.2, 8.19, -2.03], ["Al", 10.2, 10.22, -4.12], ["Al", 8.2, 10.21, 2.09], ["Al", 10.27, 8.18, 2.0], ["Al", 10.28, 10.22, 0.01], ["Al", 8.19, 10.24, 6.13], ["Al", 10.22, 16.4, -6.14], ["Al", 10.23, 10.25, 4.12], ["Al", 8.2, 14.33, -6.16], ["Al", 10.27, 12.27, -6.18], ["Al", 10.28, 14.28, -8.21], ["Al", 8.2, 14.28, -2.01], ["Al", 10.23, 12.26, -2.03], ["Al", 10.26, 14.3, -4.09], ["Al", 8.2, 14.41, 2.04], ["Al", 10.31, 12.29, 2.06], ["Al", 10.27, 14.34, 0.01], ["Al", 8.17, 2.04, -2.06], ["Al", 10.18, 12.25, 6.18], ["Al", 10.28, 14.38, 4.08], ["Al", 8.19, 18.4, -1.99], ["Al", 10.27, 16.36, -2.01], ["Al", 10.21, 18.4, -4.09], ["Al", 8.17, 6.12, -6.16], ["Al", 10.23, 16.39, 2.01], ["Al", 10.24, 6.13, -8.19], ["Al", 12.28, 10.21, -10.2], ["Al", 14.33, 8.21, -10.25], ["Al", 14.34, 2.04, 0.03], ["Al", 12.29, 6.12, -2.04], ["Al", 14.32, 4.03, -2.0], ["Al", 14.41, 6.15, -4.12], ["Al", 12.28, 6.17, 2.09], ["Al", 14.35, 4.07, 2.03], ["Al", 14.35, 6.15, 0.01], ["Al", 12.29, 10.25, -6.16], ["Al", 14.38, 8.19, -6.15], ["Al", 14.35, 10.24, -8.17], ["Al", 12.29, 10.23, -2.02], ["Al", 14.39, 8.21, -2.03], ["Al", 14.37, 10.25, -4.1], ["Al", 12.3, 10.24, 2.04], ["Al", 14.33, 8.17, 2.05], ["Al", 14.33, 10.23, 0.02], ["Al", 12.28, 10.23, 6.17], ["Al", 14.31, 16.38, -6.15], ["Al", 14.34, 10.23, 4.12], ["Al", 12.29, 14.3, -6.14], ["Al", 14.34, 12.28, -6.16], ["Al", 14.32, 14.31, -8.19], ["Al", 12.29, 14.34, -2.04], ["Al", 14.34, 12.28, -2.03], ["Al", 14.34, 14.33, -4.09], ["Al", 12.3, 14.31, 2.04], ["Al", 14.3, 12.28, 2.03], ["Al", 14.35, 14.33, -0.01], ["Al", 12.27, 2.08, -2.04], ["Al", 14.36, 12.31, 6.21], ["Al", 14.31, 14.33, 4.1], ["Al", 12.28, 18.41, -2.02], ["Al", 14.35, 16.38, -2.03], ["Al", 14.32, 18.42, -4.08], ["Al", 12.3, 6.15, -6.21], ["Al", 14.36, 16.39, 2.02], ["Al", 14.33, 6.13, -8.2], ["Sc", 0.12, 8.19, -12.15], ["Sc", 16.38, 3.95, -4.06], ["Sc", 0.12, 4.07, -0.01], ["Sc", 16.38, 8.18, -8.18], ["Sc", 0.17, 8.31, -4.08], ["Sc", 0.02, 8.16, -0.01], ["Sc", 16.38, 8.08, 4.1], ["Sc", 16.38, 12.29, -8.21], ["Sc", 16.39, 12.28, -4.07], ["Sc", 0.01, 12.27, 0.02], ["Sc", 0.02, 12.42, 3.99], ["Sc", 0.01, 16.41, -4.13], ["Sc", 0.02, 16.38, 0.0], ["Sc", 4.12, 12.28, 8.2], ["Sc", 4.08, 4.11, -4.1], ["Sc", 4.12, 4.09, 0.0], ["Sc", 4.11, 8.18, -8.18], ["Sc", 4.08, 8.18, -4.1], ["Sc", 4.1, 8.19, 0.02], ["Sc", 4.12, 8.19, 4.11], ["Sc", 4.1, 12.26, -8.19], ["Sc", 4.13, 12.3, -4.09], ["Sc", 4.12, 12.28, -0.01], ["Sc", 4.1, 12.26, 4.13], ["Sc", 4.13, 16.36, -4.09], ["Sc", 4.1, 16.37, 0.01], ["Sc", 8.18, 8.17, -12.2], ["Sc", 8.2, 4.11, -4.09], ["Sc", 8.2, 4.07, -0.03], ["Sc", 8.17, 8.18, -8.17], ["Sc", 8.04, 8.2, -4.09], ["Sc", 8.18, 8.2, 0.01], ["Sc", 8.2, 8.05, 3.97], ["Sc", 8.18, 12.29, -8.18], ["Sc", 8.19, 12.29, -4.19], ["Sc", 8.21, 12.27, 0.15], ["Sc", 8.2, 12.4, 3.96], ["Sc", 8.2, 16.32, -3.99], ["Sc", 8.19, 16.36, -0.01], ["Sc", 12.15, 8.19, -12.28], ["Sc", 12.32, 4.14, -4.2], ["Sc", 12.17, 4.11, 0.12], ["Sc", 12.31, 8.19, -8.17], ["Sc", 12.29, 8.18, -4.1], ["Sc", 12.3, 8.15, -0.05], ["Sc", 12.28, 8.21, 4.12], ["Sc", 12.3, 12.26, -8.22], ["Sc", 12.28, 12.24, -4.08], ["Sc", 12.28, 12.26, -0.02], ["Sc", 12.3, 12.3, 4.17], ["Sc", 12.27, 16.38, -4.1], ["Sc", 12.31, 16.38, 0.01]]}, "run_times": ["relaxations with the learned potential PET-MAD, and not DFT, 5 runs (57 to 220 atoms): 35 to 6,757 s each on 4 vCPUs (AMD EPYC).", "PBEsol relaxation, in VASP, 4 runs (208 to 220 atoms): 497 to 6,871 s each on 32 vCPUs (AMD EPYC).", "r²SCAN single point with optical matrix elements, in VASP, 6 runs (208 to 220 atoms): 1,599 to 3,617 s each on 32 vCPUs (AMD EPYC).", "PBEsol single point with optical matrix elements, in VASP, 6 runs (208 to 220 atoms): 833 to 2,428 s each on 32 vCPUs (AMD EPYC, Intel Xeon).", "LDA single point with optical matrix elements, in VASP, 6 runs (208 to 220 atoms): 1,334 to 2,798 s each on 32 vCPUs (AMD EPYC, Intel Xeon)."]}